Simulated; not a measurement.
{"material": "MnPd₃ on BeTe(110)", "family": "metallic compounds on III–V and II–VI semiconductors", "design": {"semiconductor": "BeTe", "face": "(110)", "contact": "MnPd3"}, "method": "Our DFT code. The contact is strained by up to 7% to fit the semiconductor's face, in up to eight orientations. For each, the learned potential PET-MAD searches where the two crystals end and how their outer atoms lie. Cells are ranked by its interface energy plus its energy for straining 1 nm of the contact. The lowest four, of those within 0.4 J/m² of the lowest, are relaxed in r²SCAN with PAW at 480 eV. Each alternates semiconductor and contact, with no vacuum and two interfaces, which are searched separately. Unless the face is polar, its barrier is the mean of the two. The electrostatic potential in the semiconductor's middle places the bulk's HSE06 band edges against r²SCAN's Fermi level, and the result is the mean over the cells. A cell's k-mesh is shifted to leave out the zone's centre and its other high-symmetry points, so that r²SCAN's narrow gap holds the Fermi level back less. VASP supplied the edges' small steps from the k-mesh to the true extrema, and the valence edge's rise by spin–orbit coupling.", "check_against_measurements": {"summary": "This method failed its comparison with measurements on such contacts. Against 47 published barriers of cleanly laid contacts on III–V crystals, nearly all pure metals and two on an antimony-covered face, it was 0.30 eV off (root mean square), and 0.19 eV too low on average. The difference between two contacts on one crystal was 0.22 eV off, which is worse than the 0.17 eV of predicting none, though the difference between two semiconductors under one metal did beat that. These compounds, the ordered alloys and interface energies are unchecked. So these values are this method's, and aren't known to be a real contact's.", "properties": {}}, "no_result": "2 of its 3 cells gave no result, as their electrons didn't reach self-consistency, their distances or energies were impossible, or their runs were lost.", "run_times": ["structure search with the learned potential PET-MAD, 3 runs (186 to 215 atoms): 1,135 to 1,791 s each on 16 vCPUs (AMD EPYC).", "r²SCAN relaxation in our DFT code, with no result, 2 runs: 4,464 to 6,965 s each on 60 vCPUs (AMD EPYC, Intel Xeon).", "r²SCAN relaxation in our DFT code (215 atoms): 4,515 s on 60 vCPUs (Intel Xeon).", "r²SCAN single point in our DFT code (215 atoms): 467 s on 60 vCPUs (Intel Xeon)."]}